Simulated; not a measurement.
{"formula": "BaAgBSe3", "space_group": "C2/m", "property": "dielectric response", "method": {"name": "r²SCAN perturbation theory for the field, and r²SCAN+rVV10 finite displacements for the vibrations, at 0 K", "program": "dft", "known_error": "In our tests against measurements, in r²SCAN, electronic permittivities over 5, in transition metals' compounds, were typically 16% too high (12 crystals), and static ones under 20 in those compounds were 13% off (10, mostly measured at room temperature)."}, "notes": ["In our tests on crystals that have gaps under 1.5 eV and no Pb or Bi, the electronic permittivity was up to 40% off.", "The indices and the reflectance, at normal incidence, hold well below the gap and above the vibrations, and the polarisability is by Clausius and Mossotti's relation. A single permittivity is a mean over directions, and the single index and the reflectance follow from the mean electronic permittivity. The principal indices are listed lowest first, and the birefringence is their spread.", "Tensors have x along a and y in the plane of a and b, and a Born tensor is that of the atom at its site's listed position, with a row for each direction of the field. An element's sites are numbered in the structure's order.", "The listed frequencies are harmonic, at Γ and transverse, with each degenerate set given once, and a negative one is imaginary. Stability away from Γ wasn't calculated.", "The remaining notes are on the crystal's structure and ground state.", "r²SCAN+rVV10 puts Cu's and Ag's filled d levels too high, so such a compound's gap is typically 0.6 to 1.1 eV too narrow, and can close."], "caution": "Some of these results are doubtful; see the notes after them.", "structure": {"cell": {"a": 11.781, "b": 6.911, "c": 8.331, "beta": 116.1}, "sites": [["Ag", "4g", 0, 0.2076, 0], ["Ba", "4i", 0.202, 0, 0.7254], ["B", "4i", 0.4607, 0, 0.2658], ["Se", "4i", 0.278, 0, 0.1627], ["Se", "8j", 0.0595, 0.2571, 0.3234]], "relaxed_in": "r²SCAN+rVV10", "starting_structure": "a calculated one from the Alexandria database"}, "values": {"static_permittivity": 13.9, "electronic_permittivity": 6.23, "ionic_permittivity": 7.7, "refractive_index": 2.5, "principal_refractive_indices": [2.291, 2.52, 2.66], "birefringence": 0.369, "reflectance_below_the_gap": 0.183, "electronic_polarisability_Å3_per_formula_unit": 23.1, "static_permittivity_tensor": [[15.1, 0, 2.4], [0, 16.4, 0], [2.4, 0, 10.2]], "electronic_permittivity_tensor": [[6.3, 0, 0.24], [0, 7.08, 0], [0.24, 0, 5.3]], "born_charges_e": [{"site": "Ag", "mean": 0.85, "tensor": [[0.96, 0, -0.05], [0, 0.71, 0], [0.01, 0, 0.88]]}, {"site": "Ba", "mean": 2.89, "tensor": [[2.87, 0, 0.25], [0, 3.03, 0], [-0.04, 0, 2.76]]}, {"site": "B", "mean": 1.6, "tensor": [[2.42, 0, 1.11], [0, 2.43, 0], [0.77, 0, -0.04]]}, {"site": "Se1", "mean": -1.87, "tensor": [[-2.76, 0, -0.9], [0, -1.45, 0], [-0.58, 0, -1.42]]}, {"site": "Se2", "mean": -1.73, "tensor": [[-1.75, 0.39, -0.21], [0.55, -2.36, 0.06], [-0.08, 0.38, -1.09]]}], "infrared_active_frequencies_cm-1": [42, 44, 54, 63, 81, 84, 92, 141, 153, 166, 231, 259, 365, 693, 737], "permittivity_that_each_adds": [0.1, 1.51, 1.2, 0.45, 1.65, 1.42, 0.89, 0.01, 0.08, 0.01, 0.06, 0.0, 0.0, 0.15, 0.17], "other_optical_frequencies_cm-1": [-10, 26, 37, 39, 63, 65, 74, 85, 94, 97, 147, 153, 173, 228, 260, 372, 677, 738], "highest_polar_longitudinal_frequency_cm-1": 766}, "ground_state": {"method": "r²SCAN+rVV10", "program": "dft", "energy_above_hull_meV_per_atom": 52, "magnetic_order": "none"}, "notes_on_the_results": {"notes": ["The least direct gap is only 1.35 eV in r²SCAN+rVV10, whose gaps are usually too narrow, so the electronic permittivity and the figures that grow with it may be too large. In our tests r²SCAN's ε∞ was 7% above measurement in GaAs, but 29% in Cu₂O, whose band edge has d states.", "Of the 7.70 that the ions add to the mean permittivity, 1.65 comes from the vibration at 81 cm⁻¹ (kinetic energy 55% Se and 43% Ba), 1.51 from that at 44 cm⁻¹ (70% Ag and 23% Se) and 1.42 from that at 84 cm⁻¹ (65% Ba and 31% Se).", "The lowest optical vibration's kinetic energy is 44% Se, 42% Ag and 13% Ba, and the highest one's 93% B.", "The lowest frequency is too near zero to tell whether the crystal would distort, since for such a vibration a real one under 20 cm⁻¹ can't be told from an imaginary one.", "By site, the lowest vibration's kinetic energy is 44% Se2, 42% Ag and 13% Ba.", "The structure's symmetry forbids piezoelectricity."]}, "run_times": {"this_property": ["r²SCAN+rVV10 finite-difference Γ-point phonons with their ground state (12 atoms, 72 k-points): 2.9 min on 16 vCPUs (Intel Xeon).", "r²SCAN DFPT permittivity and Born charges with their ground state (12 atoms, 72 k-points, further k-points of its own for the field's response): 81 s on 16 vCPUs (AMD EPYC).", "Together these used 68 vCPU-minutes."]}}